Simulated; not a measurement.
{"formula": "C20H28N8Na2NiO6", "space_group": "P-1", "property": "refractive index and optical absorption", "method": {"name": "r²SCAN+rVV10 by independent particles, moved to HSE06's gap, without excitons, local fields, phonons or spin–orbit coupling", "program": "dft", "known_error": "We have no test on magnets, and in our tests on 54 other crystals with direct gaps over 1.2 eV, it missed the refractive index measured below the gap by 3% on average."}, "notes": ["In a magnet one shift for all transitions is crude, and those within an ion's own shell, which colour many such crystals, are missing. Local fields would lower the index and the absorption most for light polarised perpendicular to its layers. In our tests on four layered semiconductors, that index less the one within the layers was 0.2 to 0.6 too high, so a large birefringence may be half the real one, and a small one many times too small or of the wrong sign.", "The onsets share the error of HSE06's gap. In our tests on 44 magnetic insulators of 3d metals, HSE06 missed the measured gap, mostly an edge of absorption, by 0.7 eV on average, and was usually too wide.", "The remaining notes are on the crystal's structure and ground state.", "Without a U, the gap in r²SCAN+rVV10 of a compound with moments on an open d shell can be several times too narrow.", "r²SCAN+rVV10 can choose the wrong magnetic order, or give one to a crystal that really has none."], "caution": "The crystal's structure or ground state is in some doubt; see the notes after the results.", "values": {"refractive_index_at_long_wavelengths": 1.65, "electronic_permittivity": 2.71, "refractive_index_at_589_nm": 1.68, "refractive_index_at_589_nm_by_polarisation": {"at 20° from a": 1.58, "at 35° from c": 1.64, "at 56° from b": 1.79}, "birefringence_at_long_wavelengths": 0.194, "birefringence_at_589_nm": 0.211, "abbe_number": 32, "onset_of_direct_absorption_at_1_per_μm_eV": 4.52, "onset_above_band_gap_eV": 0.22, "onset_of_direct_absorption_at_10_per_μm_eV": 4.57, "direct_absorption_at_589_nm_per_μm": 0, "efficiency_of_an_ideal_solar_cell_0.5_μm_thick_by_direct_absorption_percent": 0.0}, "structure": {"cell": {"a": 7.53, "b": 9.222, "c": 9.886, "alpha": 66.7, "beta": 90.07, "gamma": 89.5}, "sites": [["Na", "2i", 0.0236, 0.3718, 0.913], ["Ni", "1a", 0, 0, 0], ["C", "2i", 0.1442, 0.7966, 0.3256], ["C", "2i", 0.1523, 0.6018, 0.5583], ["C", "2i", 0.1572, 0.2735, 0.2235], ["C", "2i", 0.2277, 0.0879, 0.4711], ["C", "2i", 0.2831, 0.8777, 0.8702], ["C", "2i", 0.3097, 0.3672, 0.3912], ["C", "2i", 0.3395, 0.1418, 0.8783], ["C", "2i", 0.3495, 0.7545, 0.818], ["C", "2i", 0.3804, 0.0156, 0.8369], ["C", "2i", 0.4645, 0.2789, 0.8299], ["O", "2i", 0.1381, 0.8447, 0.9421], ["O", "2i", 0.1508, 0.4043, 0.1187], ["O", "2i", 0.2047, 0.1511, 0.951], ["N", "2i", 0.0892, 0.8846, 0.2118], ["N", "2i", 0.1047, 0.4996, 0.6663], ["N", "2i", 0.2251, 0.7123, 0.4467], ["N", "2i", 0.2276, 0.2451, 0.3555], ["H", "2i", 0.1035, 0.1676, 0.2136], ["H", "2i", 0.1594, 0.0886, 0.5685], ["H", "2i", 0.1627, 0.007, 0.4319], ["H", "2i", 0.2471, 0.3714, 0.4891], ["H", "2i", 0.2596, 0.7495, 0.7328], ["H", "2i", 0.2922, 0.4802, 0.2991], ["H", "2i", 0.3462, 0.6382, 0.9088], ["H", "2i", 0.3639, 0.047, 0.5041], ["H", "2i", 0.4447, 0.3489, 0.7123], ["H", "2i", 0.4514, 0.341, 0.4138], ["H", "2i", 0.4374, 0.3541, 0.8893], ["H", "2i", 0.3976, 0.7616, 0.1536], ["H", "2i", 0.4833, 0.7782, 0.7737], ["H", "2i", 0.5033, 0.0252, 0.7771]], "relaxed_in": "r²SCAN+rVV10", "starting_structure": "a measured one from the Crystallography Open Database"}, "ground_state": {"method": "r²SCAN+rVV10", "program": "dft", "energy_above_hull_meV_per_atom": 192, "magnetic_order": "ferromagnetic", "kind_of_order_is_decided_in_this_method": false}, "notes_on_the_results": {"notes": ["Every transition is moved up by 1.31 eV, which makes the least direct gap 4.33 eV, as in HSE06. The band gap in HSE06 is 4.30 eV, and without a phonon or the flip of a spin nothing is absorbed between the two.", "The transition across r²SCAN+rVV10's least direct gap, at Γ, is forbidden or nearly so: its Kane energy 2|p|²/m is under 0.01 eV. The first transition at that point whose mean Kane energy is 1 eV or more lies 0.64 eV higher.", "Some polarisation reaches 1 per μm at 4.35 eV, and at 4.93 eV all of them do, a spread of 0.58 eV. The first polarisation lies at 34° from a and the last at 43° from c, 85° apart. In between, the strongest absorption falls back to 0.02 per μm, at 4.48 eV.", "Up to 11 eV, the mean ε₂, smoothed, has peaks of 1.6 at 5.0 eV, 2.9 at 7.0 eV, 2.4 at 7.5 eV and 2.7 at 8.4 eV.", "The remaining notes are on the crystal's structure and ground state.", "Its volume ends 7% smaller than in the measured structure from which it began. The calculation leaves out thermal and zero-point expansion.", "The magnetic order is undecided, since the lowest states are too close to rank with confidence. The spins lie 7.5 Å or more apart and hardly couple, so they would be paramagnetic at all but the lowest temperatures."]}, "run_times": {"this_property": ["HSE06 single point with band energies (65 atoms, 18 k-points, bands at 8 k-points, spin-polarised): 87 s on 32 vCPUs (AMD EPYC).", "r²SCAN+rVV10 single point with independent-particle optics, 2 runs (65 atoms, 64 k-points, spin-polarised): 2.6 min (1 k-point for the optics, 95 empty bands) and 52 min (160 empty bands) on 16 vCPUs (AMD EPYC).", "Together these used 15 vCPU-hours."]}}